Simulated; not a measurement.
{"series": "A molecule breaks one of a surface atom's bonds (the proton's relay: none; the surface: Ge(111), with one H on each top Ge atom; the site: 1; the bond: to *Ge (a back bond); the atom's end groups: Cl; the atom's bonds to the solid: 3)", "what_changes": "the etchant", "about": "These values are gathered from the members' own records, and the series may have further members that aren't given here. A pair of members is compared in the methods that have both. The methods disagree on it if two put it in opposite orders, each by more than any stated margin, and it's otherwise too close to tell if one is within that margin. Signs are counted likewise. A percentage is null where the mean size is within the margin. Agreement between methods doesn't show that they're right.", "quantities": [{"quantity": "the barrier from the lowest earlier minimum on the surface to the saddle, in eV", "methods_and_checks": ["Plane-wave PAW DFT on slabs in VASP 6.6.1, with no zero-point terms. A learned potential proposed the structures, r²SCAN+rVV10 converged them, and any other method is a single point on those. Where 17 saddles from the same search were set against experiments, mostly for small molecules on silicon and metals, r²SCAN+rVV10's energy from the gas was off by 0.38 eV on average (70% of their mean size), and too low in 16. Against seven measured activation energies of eliminations from silanes, halodisilanes and germanes in the gas, r²SCAN+rVV10 with zero-point terms was off by 0.18 eV on average (8%), and missed our mark on the changes between like reactions (0.28 eV off, or about 100% of their mean size). On those molecules ωB97M-V (7%) and CCSD(T) (5%) met our marks. The highest step of one atom's removal didn't predict the measured activation energies of eight whole etches of Si and SiO₂, and missed our mark. Three of those, all by halogens or their atoms, had a stage for which no path to a stable product was found, and the other five were off by 0.8 eV on average (about 80%). These checks, and any counts of repeated searches, are from calculations in our DFT code, another code. The quickest 26 of 28 steps that were searched afresh in both codes had the same sort of outcome, though in one a search found only a part of the path. Their r²SCAN+rVV10 barriers and other energies differed by a mean 0.018 eV (under 2%), and by at most 0.05 eV but for two reaction energies (0.13 and 0.28 eV), whose searches probably found different products. The other 2 weren't compared. RPBE has no dispersion term, so can put a state that dispersion binds, as it does a large adsorbed molecule, far too high. The methods' agreement is therefore also counted without it. A value “on a cluster” is a hybrid's on the slab, corrected to the named method on a cluster that is cut from it, and so isn't independent of that hybrid's."], "members": [{"member": "Cl₂", "note": "Its own record lists a doubt. In its product one of the etchant's halogens bridges two atoms.", "r²SCAN+rVV10": 0.77, "HSE06-D3(BJ)": 1.01, "rev-vdW-DF2": 0.61, "RPBE": 0.88, "ωB97M-V on a cluster": 1.36}, {"member": "HCl", "r²SCAN+rVV10": 2.04, "HSE06-D3(BJ)": 2.19, "rev-vdW-DF2": 1.91, "RPBE": 2.33, "ωB97M-V on a cluster": 2.29}], "agreement": {"margin": 0.03, "all methods but RPBE and ωB97M-V on a cluster": {"on_each_member's_sign": {"agree": 2, "disagree": 0}, "on_each_pair's_order": {"agree": 1, "disagree": 0}}, "all methods": {"on_each_member's_sign": {"agree": 2, "disagree": 0}, "on_each_pair's_order": {"agree": 1, "disagree": 0}}, "HSE06-D3(BJ) against r²SCAN+rVV10": {"on_each_member's_sign": {"agree": 2, "disagree": 0}, "on_each_pair's_order": {"agree": 1, "disagree": 0}, "mean_difference": 0.195, "mean_absolute_difference_as_percent_of_the_mean_size": 13.9, "mean_absolute_difference_in_changes_between_members_as_percent_of_their_mean_size": 7.1}, "rev-vdW-DF2 against r²SCAN+rVV10": {"on_each_member's_sign": {"agree": 2, "disagree": 0}, "on_each_pair's_order": {"agree": 1, "disagree": 0}, "mean_difference": -0.145, "mean_absolute_difference_as_percent_of_the_mean_size": 10.3, "mean_absolute_difference_in_changes_between_members_as_percent_of_their_mean_size": 2.4}, "RPBE against r²SCAN+rVV10": {"on_each_member's_sign": {"agree": 2, "disagree": 0}, "on_each_pair's_order": {"agree": 1, "disagree": 0}, "mean_difference": 0.2, "mean_absolute_difference_as_percent_of_the_mean_size": 14.2, "mean_absolute_difference_in_changes_between_members_as_percent_of_their_mean_size": 14.2}, "ωB97M-V on a cluster against r²SCAN+rVV10": {"on_each_member's_sign": {"agree": 2, "disagree": 0}, "on_each_pair's_order": {"agree": 1, "disagree": 0}, "mean_difference": 0.42, "mean_absolute_difference_as_percent_of_the_mean_size": 29.9, "mean_absolute_difference_in_changes_between_members_as_percent_of_their_mean_size": 26.8}}}, {"quantity": "the largest rise on the whole way from the reactants to the products, any desorption included, in eV", "methods_and_checks": ["Plane-wave PAW DFT on slabs in VASP 6.6.1, with no zero-point terms. A learned potential proposed the structures, r²SCAN+rVV10 converged them, and any other method is a single point on those. Where 17 saddles from the same search were set against experiments, mostly for small molecules on silicon and metals, r²SCAN+rVV10's energy from the gas was off by 0.38 eV on average (70% of their mean size), and too low in 16. Against seven measured activation energies of eliminations from silanes, halodisilanes and germanes in the gas, r²SCAN+rVV10 with zero-point terms was off by 0.18 eV on average (8%), and missed our mark on the changes between like reactions (0.28 eV off, or about 100% of their mean size). On those molecules ωB97M-V (7%) and CCSD(T) (5%) met our marks. The highest step of one atom's removal didn't predict the measured activation energies of eight whole etches of Si and SiO₂, and missed our mark. Three of those, all by halogens or their atoms, had a stage for which no path to a stable product was found, and the other five were off by 0.8 eV on average (about 80%). These checks, and any counts of repeated searches, are from calculations in our DFT code, another code. The quickest 26 of 28 steps that were searched afresh in both codes had the same sort of outcome, though in one a search found only a part of the path. Their r²SCAN+rVV10 barriers and other energies differed by a mean 0.018 eV (under 2%), and by at most 0.05 eV but for two reaction energies (0.13 and 0.28 eV), whose searches probably found different products. The other 2 weren't compared. RPBE has no dispersion term, so can put a state that dispersion binds, as it does a large adsorbed molecule, far too high. The methods' agreement is therefore also counted without it. A value “on a cluster” is a hybrid's on the slab, corrected to the named method on a cluster that is cut from it, and so isn't independent of that hybrid's."], "members": [{"member": "Cl₂", "note": "Its own record lists a doubt. In its product one of the etchant's halogens bridges two atoms.", "r²SCAN+rVV10": 0.77, "HSE06-D3(BJ)": 1.01, "rev-vdW-DF2": 0.61, "RPBE": 0.96, "ωB97M-V on a cluster": 1.36}, {"member": "HCl", "r²SCAN+rVV10": 2.04, "HSE06-D3(BJ)": 2.19, "rev-vdW-DF2": 1.91, "RPBE": 2.33, "ωB97M-V on a cluster": 2.29}], "agreement": {"margin": 0.03, "all methods but RPBE and ωB97M-V on a cluster": {"on_each_member's_sign": {"agree": 2, "disagree": 0}, "on_each_pair's_order": {"agree": 1, "disagree": 0}}, "all methods": {"on_each_member's_sign": {"agree": 2, "disagree": 0}, "on_each_pair's_order": {"agree": 1, "disagree": 0}}, "HSE06-D3(BJ) against r²SCAN+rVV10": {"on_each_member's_sign": {"agree": 2, "disagree": 0}, "on_each_pair's_order": {"agree": 1, "disagree": 0}, "mean_difference": 0.195, "mean_absolute_difference_as_percent_of_the_mean_size": 13.9, "mean_absolute_difference_in_changes_between_members_as_percent_of_their_mean_size": 7.1}, "rev-vdW-DF2 against r²SCAN+rVV10": {"on_each_member's_sign": {"agree": 2, "disagree": 0}, "on_each_pair's_order": {"agree": 1, "disagree": 0}, "mean_difference": -0.145, "mean_absolute_difference_as_percent_of_the_mean_size": 10.3, "mean_absolute_difference_in_changes_between_members_as_percent_of_their_mean_size": 2.4}, "RPBE against r²SCAN+rVV10": {"on_each_member's_sign": {"agree": 2, "disagree": 0}, "on_each_pair's_order": {"agree": 1, "disagree": 0}, "mean_difference": 0.24, "mean_absolute_difference_as_percent_of_the_mean_size": 17.1, "mean_absolute_difference_in_changes_between_members_as_percent_of_their_mean_size": 7.9}, "ωB97M-V on a cluster against r²SCAN+rVV10": {"on_each_member's_sign": {"agree": 2, "disagree": 0}, "on_each_pair's_order": {"agree": 1, "disagree": 0}, "mean_difference": 0.42, "mean_absolute_difference_as_percent_of_the_mean_size": 29.9, "mean_absolute_difference_in_changes_between_members_as_percent_of_their_mean_size": 26.8}}}, {"quantity": "the saddle's energy from the gas, in eV", "methods_and_checks": ["Plane-wave PAW DFT on slabs in VASP 6.6.1, with no zero-point terms. A learned potential proposed the structures, r²SCAN+rVV10 converged them, and any other method is a single point on those. Where 17 saddles from the same search were set against experiments, mostly for small molecules on silicon and metals, r²SCAN+rVV10's energy from the gas was off by 0.38 eV on average (70% of their mean size), and too low in 16. Against seven measured activation energies of eliminations from silanes, halodisilanes and germanes in the gas, r²SCAN+rVV10 with zero-point terms was off by 0.18 eV on average (8%), and missed our mark on the changes between like reactions (0.28 eV off, or about 100% of their mean size). On those molecules ωB97M-V (7%) and CCSD(T) (5%) met our marks. The highest step of one atom's removal didn't predict the measured activation energies of eight whole etches of Si and SiO₂, and missed our mark. Three of those, all by halogens or their atoms, had a stage for which no path to a stable product was found, and the other five were off by 0.8 eV on average (about 80%). These checks, and any counts of repeated searches, are from calculations in our DFT code, another code. The quickest 26 of 28 steps that were searched afresh in both codes had the same sort of outcome, though in one a search found only a part of the path. Their r²SCAN+rVV10 barriers and other energies differed by a mean 0.018 eV (under 2%), and by at most 0.05 eV but for two reaction energies (0.13 and 0.28 eV), whose searches probably found different products. The other 2 weren't compared. RPBE has no dispersion term, so can put a state that dispersion binds, as it does a large adsorbed molecule, far too high. The methods' agreement is therefore also counted without it. A value “on a cluster” is a hybrid's on the slab, corrected to the named method on a cluster that is cut from it, and so isn't independent of that hybrid's."], "members": [{"member": "Cl₂", "note": "Its own record lists a doubt. In its product one of the etchant's halogens bridges two atoms.", "r²SCAN+rVV10": 0.5, "HSE06-D3(BJ)": 0.73, "rev-vdW-DF2": 0.33, "RPBE": 0.96, "ωB97M-V on a cluster": 1.14}, {"member": "HCl", "r²SCAN+rVV10": 1.81, "HSE06-D3(BJ)": 1.92, "rev-vdW-DF2": 1.67, "RPBE": 2.31, "ωB97M-V on a cluster": 2.06}], "agreement": {"margin": 0.03, "all methods but RPBE and ωB97M-V on a cluster": {"on_each_member's_sign": {"agree": 2, "disagree": 0}, "on_each_pair's_order": {"agree": 1, "disagree": 0}}, "all methods": {"on_each_member's_sign": {"agree": 2, "disagree": 0}, "on_each_pair's_order": {"agree": 1, "disagree": 0}}, "HSE06-D3(BJ) against r²SCAN+rVV10": {"on_each_member's_sign": {"agree": 2, "disagree": 0}, "on_each_pair's_order": {"agree": 1, "disagree": 0}, "mean_difference": 0.17, "mean_absolute_difference_as_percent_of_the_mean_size": 14.7, "mean_absolute_difference_in_changes_between_members_as_percent_of_their_mean_size": 9.2}, "rev-vdW-DF2 against r²SCAN+rVV10": {"on_each_member's_sign": {"agree": 2, "disagree": 0}, "on_each_pair's_order": {"agree": 1, "disagree": 0}, "mean_difference": -0.155, "mean_absolute_difference_as_percent_of_the_mean_size": 13.4, "mean_absolute_difference_in_changes_between_members_as_percent_of_their_mean_size": 2.3}, "RPBE against r²SCAN+rVV10": {"on_each_member's_sign": {"agree": 2, "disagree": 0}, "on_each_pair's_order": {"agree": 1, "disagree": 0}, "mean_difference": 0.48, "mean_absolute_difference_as_percent_of_the_mean_size": 41.6, "mean_absolute_difference_in_changes_between_members_as_percent_of_their_mean_size": 3.1}, "ωB97M-V on a cluster against r²SCAN+rVV10": {"on_each_member's_sign": {"agree": 2, "disagree": 0}, "on_each_pair's_order": {"agree": 1, "disagree": 0}, "mean_difference": 0.445, "mean_absolute_difference_as_percent_of_the_mean_size": 38.5, "mean_absolute_difference_in_changes_between_members_as_percent_of_their_mean_size": 29.8}}}, {"quantity": "the adsorption energy, in eV", "methods_and_checks": ["Plane-wave PAW DFT on slabs in VASP 6.6.1, with no zero-point terms. A learned potential proposed the structures, r²SCAN+rVV10 converged them, and any other method is a single point on those. Where 17 saddles from the same search were set against experiments, mostly for small molecules on silicon and metals, r²SCAN+rVV10's energy from the gas was off by 0.38 eV on average (70% of their mean size), and too low in 16. Against seven measured activation energies of eliminations from silanes, halodisilanes and germanes in the gas, r²SCAN+rVV10 with zero-point terms was off by 0.18 eV on average (8%), and missed our mark on the changes between like reactions (0.28 eV off, or about 100% of their mean size). On those molecules ωB97M-V (7%) and CCSD(T) (5%) met our marks. The highest step of one atom's removal didn't predict the measured activation energies of eight whole etches of Si and SiO₂, and missed our mark. Three of those, all by halogens or their atoms, had a stage for which no path to a stable product was found, and the other five were off by 0.8 eV on average (about 80%). These checks, and any counts of repeated searches, are from calculations in our DFT code, another code. The quickest 26 of 28 steps that were searched afresh in both codes had the same sort of outcome, though in one a search found only a part of the path. Their r²SCAN+rVV10 barriers and other energies differed by a mean 0.018 eV (under 2%), and by at most 0.05 eV but for two reaction energies (0.13 and 0.28 eV), whose searches probably found different products. The other 2 weren't compared. RPBE has no dispersion term, so can put a state that dispersion binds, as it does a large adsorbed molecule, far too high. The methods' agreement is therefore also counted without it. A value “on a cluster” is a hybrid's on the slab, corrected to the named method on a cluster that is cut from it, and so isn't independent of that hybrid's."], "members": [{"member": "Cl₂", "note": "Its own record lists a doubt. In its product one of the etchant's halogens bridges two atoms.", "r²SCAN+rVV10": -0.27, "HSE06-D3(BJ)": -0.28, "rev-vdW-DF2": -0.29, "RPBE": 0.09, "ωB97M-V on a cluster": -0.22}, {"member": "HCl", "r²SCAN+rVV10": -0.23, "HSE06-D3(BJ)": -0.27, "rev-vdW-DF2": -0.23, "RPBE": -0.02, "ωB97M-V on a cluster": -0.22}], "agreement": {"margin": 0.03, "all methods but RPBE and ωB97M-V on a cluster": {"on_each_member's_sign": {"agree": 2, "disagree": 0}, "on_each_pair's_order": {"agree": 0, "disagree": 0, "too_close_to_tell": 1}}, "all methods": {"on_each_member's_sign": {"agree": 0, "disagree": 1, "too_close_to_tell": 1}, "on_each_pair's_order": {"agree": 0, "disagree": 1}}, "HSE06-D3(BJ) against r²SCAN+rVV10": {"on_each_member's_sign": {"agree": 2, "disagree": 0}, "on_each_pair's_order": {"agree": 0, "disagree": 0, "too_close_to_tell": 1}, "mean_difference": -0.025, "mean_absolute_difference_as_percent_of_the_mean_size": 10.0, "mean_absolute_difference_in_changes_between_members_as_percent_of_their_mean_size": 75.0}, "rev-vdW-DF2 against r²SCAN+rVV10": {"on_each_member's_sign": {"agree": 2, "disagree": 0}, "on_each_pair's_order": {"agree": 1, "disagree": 0}, "mean_difference": -0.01, "mean_absolute_difference_as_percent_of_the_mean_size": 4.0, "mean_absolute_difference_in_changes_between_members_as_percent_of_their_mean_size": 50.0}, "RPBE against r²SCAN+rVV10": {"on_each_member's_sign": {"agree": 0, "disagree": 1, "too_close_to_tell": 1}, "on_each_pair's_order": {"agree": 0, "disagree": 1}, "mean_difference": 0.285, "mean_absolute_difference_as_percent_of_the_mean_size": 114.0, "mean_absolute_difference_in_changes_between_members_as_percent_of_their_mean_size": 375.0}, "ωB97M-V on a cluster against r²SCAN+rVV10": {"on_each_member's_sign": {"agree": 2, "disagree": 0}, "on_each_pair's_order": {"agree": 0, "disagree": 0, "too_close_to_tell": 1}, "mean_difference": 0.03, "mean_absolute_difference_as_percent_of_the_mean_size": 12.0, "mean_absolute_difference_in_changes_between_members_as_percent_of_their_mean_size": 100.0}}}]}